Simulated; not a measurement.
{"formula": "KPb", "space_group": "I4_1/acd", "property": "band gap under pressure", "method": {"name": "r²SCAN, from cells of slightly less and more volume with the shape and atoms relaxed, at 0 K", "program": "dft", "known_error": "In our tests of r²SCAN on nine mostly stiff crystals without moments, the gap's dE/d ln V was on average 1.0 eV from the measured one and its dE/dP 7 meV per GPa, though a soft crystal's error per GPa can be many times that."}, "notes": ["The slopes leave out spin–orbit coupling, which can change them."], "caution": "Some of these results are doubtful; see the notes after them.", "values": {"gap_slope_with_pressure_meV_per_GPa": 54.4, "gap_slope_with_log_volume_eV": -0.7, "least_direct_gap_slope_with_log_volume_eV": null, "hydrostatic_bulk_modulus_GPa": 12.9}, "structure": {"origin_choice": 2, "cell": {"a": 11.614, "c": 19.024}, "sites": [["K", "16e", 0.1315, 0, 0.25], ["K", "16f", 0.1234, 0.3734, 0.125], ["Pb", "32g", 0.063, 0.1317, 0.4332]], "relaxed_in": "r²SCAN", "starting_structure": "a measured one from the Crystallography Open Database"}, "ground_state": {"method": "r²SCAN", "program": "dft", "energy_above_hull_meV_per_atom": 0, "band_gap_eV": 0.71, "band_gap_with_spin_orbit_eV": 0.69, "magnetic_order": "none"}, "notes_on_the_results": {"notes": ["With 2% less and more volume (steps of 0.02 in ln V), and the shape and atoms relaxed, the pressure changes by +0.27 and −0.24 GPa, which is a bulk modulus of 12.9 GPa. Each 1% of volume changes a by 0.36% and c by 0.27%.", "The r²SCAN gap changes by +16 meV when squeezed and by −12 meV when stretched, so dE/d ln V is −0.70 eV and dE/dP is 54.4 meV per GPa.", "The least direct gap changes by −43 meV when squeezed and by +2 meV when stretched. Those make no single slope. The squeezed side alone gives a dE/d ln V of 2.15 eV and the stretched side 0.08, and neither counts as a result.", "A slope of under 1 eV in the volume is within the method's error, so even its sign is unsure.", "The remaining notes are on the crystal's structure and ground state.", "Spin–orbit coupling narrows the gap in r²SCAN little, if at all. In our tests on such compounds of Pb, Bi or Po, that gap was typically 20 to 30% narrower than HSE06's, which may itself be too wide."]}, "run_times": {"this_property": ["r²SCAN relaxation in a fixed cell, 5 runs (32 atoms, 32 k-points): from 16 s (1 step) to 37 s (4 steps) on 16 vCPUs, summing to 2.2 min.", "r²SCAN single point with band energies, 3 runs (32 atoms, bands at 11 k-points): from 13 s (16 k-points) to 16 s (3×3×3 k-mesh) on 16 vCPUs (AMD EPYC), summing to 44 s.", "Together these used 47 vCPU-minutes."]}}